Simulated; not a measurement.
{"case": "Ge in place of Ga or In at the interface of In₀.₅Ga₀.₅P on GaAs(001)", "method": "The results below are calculated by density functional theory, and not measured. Each follows the name of its functional. The learned potential PET-MAD relaxed 103 starting structures. From its lowest and displacements of the best, r²SCAN in our DFT code (PAW, 500 eV, Gaussian smearing of 0.1 eV) relaxed 22 to 0.02 eV/Å on a shifted 3×3 k-mesh, and gave the listed sites' values on 7×7. The cell keeps the clean superlattice's size. HSE06, also in our DFT code, ran on the whole cell at r²SCAN's structures. Its value is its difference from r²SCAN on 2×2, added to r²SCAN's. Taking that on 2×2 with another shift instead moves the energies and shifts that are given by up to 0.02 eV. Band edges are the bulk crystal's in the same functional, placed in the cell by the potential at its atoms. For the lower density, only each region's lowest site, and any undistorted rival of a distorted one, were relaxed again by r²SCAN in a wider cell, with spin where they had it and values on 4×4. The meshes leave a change of under about 0.03 eV between the densities unresolved. A site has spin only where a moment is given. Nothing has spin–orbit coupling.", "check_against_measurements": "Eight partition energies, of B, P and As between Si or Ge and SiGe and of Be and Zn at junctions on GaAs and InP, were compared with values worked out from measured concentrations, after scaling to the measured alloy where that differed. r²SCAN had the preferred side right in all eight and missed them by 0.05 eV (root mean square), and HSE06 by 0.07 eV, against 0.12 eV for guessing no preference. Arsenic was tested only against Ge, and the values on Si are means over two ordered alloys, of which that with 25% Ge gave P no preference. No measurement tested the segregation energies to the interface itself, the shifts, the offsets, any interstitial, any other dopant or host, or any other sort of junction.", "numerical_checks": "In 13 cases at such junctions, r²SCAN single points in VASP came within 0.02 eV of our DFT code's for one segregation energy each and any shift, and a finer k-mesh moved those by up to 0.02 eV. A longer search found no lower site for that energy. In eight more, with Li, Na, Cu, Br, Tl, Pb, Sc and Cd, r²SCAN in VASP came within 0.03 eV.", "limits": "This is one ordered interface at 0 K, with one dopant atom in each cell. It has no steps, dislocations, vacancies, clusters or second phases, which can dominate a real sample, and nothing tests whether so much of the dopant would dissolve.", "interface": "Calculated figures here are r²SCAN's, unless another method is named. The cell is a coherent (001) superlattice of 30 Å of GaAs and 27 Å of In₀.₅Ga₀.₅P, in the zinc-blende structure, at r²SCAN's lattice constant of GaAs (a = 5.667 Å). The In₀.₅Ga₀.₅P is compressed by 0.2% in the plane. The In₀.₅Ga₀.₅P is an ordered stand-in for the random alloy, in which every P has two In and two Ga neighbours. Its cations have the CuAu order, along an axis in the interface's plane. At both interfaces the GaAs ends in As, which bonds to In and Ga. The atoms and the period were relaxed in r²SCAN from the ideal lattice's sites. No intermixed or stepped interface was tried, and there are no dislocations.", "definitions": "The segregation energy is that of the cell with Ge on the lowest site found at the interface, less that with it on the lowest found in one side's interior, both in place of Ga or In. It is negative where the dopant prefers the interface, which reaches from about 5.2 Å under the boundary to 2.9 Å over it. The boundary is the height at which GaAs, below, meets In₀.₅Ga₀.₅P. The energies in sites count from that lowest site at the interface. Every cell is neutral and has one dopant, so in an interior too the dopants form a sheet. Its carriers can pass to the other side, 1 to 2 nm away, so that reference isn't a bulk crystal's at a set Fermi level. The shift is the rise that the dopant gives to the bands of In₀.₅Ga₀.₅P against those of GaAs, from the electrostatic potential at each side's deep atoms, followed along its slope to the boundary. Only one of the cell's two interfaces is doped. An offset is the edge of In₀.₅Ga₀.₅P less that of GaAs. Sites that replace different atoms are compared at the chemical potentials that the crystals GaAs, GaP and InP set. It wasn't tried in place of As or P or as an interstitial, where it may lie lower.", "dopant_density_in_1e14_per_cm2": 1.56, "segregation_energy_eV": {"from the interior of GaAs": {"r2SCAN": -0.05, "HSE06": -0.04}, "from the interior of In₀.₅Ga₀.₅P": {"r2SCAN": -0.1, "HSE06": -0.1}}, "band_offset_shift_eV": {"r2SCAN": null, "HSE06": null}, "lowest_site_at_the_interface": {"relaxed_in": "r2SCAN", "place": "the second atomic layer of GaAs", "sort": "in place of Ga", "height_over_the_boundary_A": -2.1, "neighbours": "4 As at 2.53 Å", "replaces_atom": 79}, "partition_energy_eV": {"inside In₀.₅Ga₀.₅P less inside GaAs": {"r2SCAN": 0.05, "HSE06": 0.06}}, "band_offsets_eV": {"r2SCAN": {"clean": {"valence": -0.23, "conduction": 0.2}}, "HSE06": {"clean": {"valence": -0.27, "conduction": 0.16}}}, "at_a_lower_density_in_r2SCAN": {"dopant_density_in_1e14_per_cm2": 0.78, "segregation_energy_eV": {"from the interior of GaAs": -0.03, "from the interior of In₀.₅Ga₀.₅P": -0.14}, "band_offset_shift_eV": null, "neighbours_at_the_interface": "4 As at 2.51 Å"}, "sites": [{"relaxed_in": "r2SCAN", "place": "the interior of GaAs", "sort": "in place of Ga", "height_over_the_boundary_A": -16.3, "neighbours": "4 As at 2.53 Å", "replaces_atom": 37, "counts_as_the_interface": false, "energy_eV": {"r2SCAN": 0.05, "HSE06": 0.04}}, {"relaxed_in": "r2SCAN", "place": "the eighth atomic layer of GaAs", "sort": "in place of Ga", "height_over_the_boundary_A": -10.7, "neighbours": "4 As at 2.53 Å", "replaces_atom": 53, "counts_as_the_interface": false, "energy_eV": {"r2SCAN": 0.05}}, {"relaxed_in": "r2SCAN", "place": "the fourth atomic layer of GaAs", "sort": "in place of Ga", "height_over_the_boundary_A": -5.0, "neighbours": "4 As at 2.53 to 2.54 Å", "replaces_atom": 71, "counts_as_the_interface": true, "energy_eV": {"r2SCAN": 0.02, "HSE06": 0.01}, "band_offset_shift_eV": {"r2SCAN": null, "HSE06": null}}, {"relaxed_in": "r2SCAN", "place": "the second atomic layer of GaAs", "sort": "in place of Ga", "height_over_the_boundary_A": -2.2, "neighbours": "4 As at 2.51 to 2.53 Å", "replaces_atom": 77, "counts_as_the_interface": true, "energy_eV": {"r2SCAN": 0.06}, "band_offset_shift_eV": {"r2SCAN": null}}, {"relaxed_in": "r2SCAN", "place": "the second atomic layer of GaAs", "sort": "in place of Ga", "height_over_the_boundary_A": -2.1, "neighbours": "4 As at 2.53 Å", "replaces_atom": 79, "counts_as_the_interface": true, "energy_eV": {"r2SCAN": 0.0, "HSE06": 0.0}, "band_offset_shift_eV": {"r2SCAN": null, "HSE06": null}}, {"relaxed_in": "r2SCAN", "place": "the first atomic layer of In₀.₅Ga₀.₅P", "sort": "in place of Ga", "height_over_the_boundary_A": 0.8, "neighbours": "2 P at 2.45 Å and 2 As at 2.52 Å", "replaces_atom": 87, "counts_as_the_interface": true, "energy_eV": {"r2SCAN": 0.09}, "band_offset_shift_eV": {"r2SCAN": null}}, {"relaxed_in": "r2SCAN", "place": "the interior of In₀.₅Ga₀.₅P", "sort": "in place of In", "height_over_the_boundary_A": 12.1, "neighbours": "4 P at 2.45 Å", "replaces_atom": 117, "counts_as_the_interface": false, "energy_eV": {"r2SCAN": 0.1, "HSE06": 0.1}}, {"relaxed_in": "r2SCAN", "place": "the interior of In₀.₅Ga₀.₅P", "sort": "in place of Ga", "height_over_the_boundary_A": 12.1, "neighbours": "4 P at 2.45 Å", "replaces_atom": 119, "counts_as_the_interface": false, "energy_eV": {"r2SCAN": 0.13}}], "change_in_an_electrons_potential_energy": {"about": "In r²SCAN, with the dopant on that lowest site: the median over the other atoms in slices of 4 Å, against the deep atoms of GaAs.", "height_over_the_boundary_A": [-29, -26, -22, -18, -13, -10, -6, -2, 2, 6, 10, 14, 18, 22, 26], "eV": [0.02, 0.02, 0.02, 0.01, -0.01, -0.02, -0.06, -0.1, -0.05, -0.01, 0.01, 0.01, 0.02, 0.02, 0.02]}, "why_null": ["For r²SCAN's shift, HSE06's shift, the lower density's shift and a shift in sites: the doped cell has a partly filled band or bent bands, so that the shift depends on where it's read."], "structures": {"about": "Cartesian positions in Å, both relaxed in r²SCAN. The doped one has the lowest site at the interface, and began from PET-MAD's relaxed structure. Atoms count from 1.", "cell": [[8.0147, 0.0, 0.0], [0.0, 8.0147, 0.0], [0.0, 0.0, 56.9266]], "boundary_z": 29.83, "clean": ["As 4.111 2.027 0.758", "As 0.104 6.034 0.758", "As 3.902 5.989 0.758", "As -0.105 1.981 0.758", "Ga 0.000 0.000 2.186", "Ga 4.007 4.008 2.186", "Ga 4.007 0.001 2.144", "Ga -0.001 4.008 2.144", "As 2.012 0.024 3.584", "As 6.020 4.031 3.584", "As 6.001 -0.023 3.584", "As 1.994 3.984 3.584", "Ga 2.003 2.004 5.021", "Ga 6.010 6.011 5.021", "Ga 2.003 6.011 4.979", "Ga 6.011 2.004 4.979", "As 4.016 2.007 6.417", "As 0.009 6.014 6.417", "As 3.998 6.009 6.417", "As -0.009 2.001 6.417", "Ga 0.000 0.000 7.835", "Ga 4.007 4.008 7.836", "Ga 4.007 0.000 7.831", "Ga -0.001 4.008 7.831", "As 2.004 0.003 9.249", "As 6.011 4.010 9.250", "As 6.010 -0.002 9.250", "As 2.002 4.005 9.250", "Ga 2.003 2.004 10.668", "Ga 6.010 6.011 10.668", "Ga 2.003 6.011 10.664", "Ga 6.011 2.004 10.664", "As 4.008 2.004 12.082", "As 0.001 6.011 12.082", "As 4.006 6.011 12.082", "As -0.001 2.004 12.082", "Ga 0.000 0.000 13.499", "Ga 4.007 4.007 13.499", "Ga 4.007 0.000 13.499", "Ga 0.000 4.007 13.499", "As 2.003 0.000 14.915", "As 6.010 4.007 14.915", "As 6.011 0.000 14.915", "As 2.004 4.007 14.915", "Ga 2.004 2.003 16.332", "Ga 6.011 6.011 16.332", "Ga 2.003 6.011 16.332", "Ga 6.011 2.004 16.332", "As 4.007 2.002 17.748", "As 0.000 6.009 17.748", "As 4.007 6.012 17.748", "As 0.000 2.004 17.748", "Ga 0.000 -0.001 19.162", "Ga 4.007 4.007 19.162", "Ga 4.007 0.000 19.167", "Ga 0.000 4.007 19.167", "As 2.001 -0.002 20.581", "As 6.008 4.006 20.581", "As 6.013 0.000 20.581", "As 2.006 4.008 20.581", "Ga 2.003 2.003 21.995", "Ga 6.011 6.011 21.995", "Ga 2.003 6.010 21.999", "Ga 6.010 2.003 22.000", "As 4.004 1.994 23.413", "As -0.003 6.001 23.413", "As 4.009 6.020 23.413", "As 0.002 2.012 23.414", "Ga -0.001 -0.001 24.809", "Ga 4.007 4.007 24.809", "Ga 4.006 0.000 24.851", "Ga -0.001 4.007 24.851", "As 1.979 -0.009 26.246", "As 5.987 3.998 26.246", "As 6.033 0.009 26.246", "As 2.026 4.016 26.246", "Ga 2.003 2.004 27.644", "Ga 6.010 6.011 27.644", "Ga 2.002 6.011 27.686", "Ga 6.010 2.003 27.686", "As 3.983 1.899 29.072", "As -0.024 5.906 29.072", "As 4.029 6.116 29.072", "As 0.022 2.108 29.071", "In -0.001 0.000 30.570", "In 4.006 4.007 30.571", "Ga 4.006 0.000 30.624", "Ga -0.001 4.007 30.624", "P 2.076 -0.110 32.015", "P 6.084 3.898 32.015", "P 5.936 0.110 32.015", "P 1.929 4.117 32.015", "In 2.003 2.004 33.413", "In 6.010 6.012 33.413", "Ga 2.002 6.011 33.458", "Ga 6.010 2.004 33.458", "P 4.082 1.916 34.856", "P 0.075 5.923 34.856", "P 3.931 6.100 34.856", "P -0.077 2.092 34.856", "In -0.001 0.000 36.274", "In 4.006 4.008 36.274", "Ga 4.006 0.000 36.279", "Ga -0.001 4.008 36.279", "P 2.088 -0.088 37.697", "P 6.095 3.919 37.697", "P 5.925 0.089 37.697", "P 1.918 4.096 37.697", "In 2.003 2.004 39.115", "In 6.010 6.011 39.115", "Ga 2.003 6.011 39.119", "Ga 6.010 2.004 39.119", "P 4.091 1.918 40.537", "P 0.084 5.926 40.537", "P 3.922 6.097 40.537", "P -0.086 2.090 40.537", "In -0.001 0.001 41.958", "In 4.007 4.008 41.958", "Ga 4.007 0.000 41.958", "Ga 0.000 4.008 41.958", "P 2.089 -0.085 43.378", "P 6.097 3.922 43.378", "P 5.924 0.086 43.378", "P 1.917 4.094 43.378", "In 2.003 2.004 44.798", "In 6.010 6.011 44.799", "Ga 2.003 6.012 44.799", "Ga 6.010 2.004 44.798", "P 4.093 1.919 46.219", "P 0.085 5.927 46.219", "P 3.921 6.096 46.219", "P -0.087 2.089 46.219", "In 0.000 0.001 47.642", "In 4.007 4.008 47.642", "Ga 4.007 0.000 47.637", "Ga 0.000 4.008 47.637", "P 2.092 -0.084 49.060", "P 6.099 3.923 49.060", "P 5.922 0.085 49.060", "P 1.915 4.093 49.060", "In 2.003 2.004 50.482", "In 6.010 6.011 50.482", "Ga 2.003 6.012 50.477", "Ga 6.010 2.004 50.477", "P 4.095 1.928 51.900", "P 0.088 5.936 51.900", "P 3.918 6.087 51.900", "P -0.089 2.080 51.900", "In -0.001 0.000 53.343", "In 4.007 4.008 53.343", "Ga 4.007 0.000 53.299", "Ga 0.000 4.008 53.299", "P 2.113 -0.073 54.741", "P 6.120 3.934 54.742", "P 5.901 0.074 54.741", "P 1.894 4.081 54.742", "In 2.003 2.004 56.186", "In 6.010 6.012 56.186", "Ga 2.003 6.011 56.133", "Ga 6.010 2.004 56.133"], "doped": ["As 4.119 2.032 0.755", "As 0.112 6.039 0.755", "As 3.909 5.993 0.755", "As -0.099 1.985 0.755", "Ga 0.006 0.005 2.181", "Ga 4.014 4.012 2.181", "Ga 4.013 0.005 2.138", "Ga 0.006 4.012 2.138", "As 2.019 0.029 3.577", "As 6.027 4.036 3.577", "As 6.008 -0.018 3.577", "As 2.000 3.989 3.577", "Ga 2.009 2.009 5.013", "Ga 6.017 6.017 5.013", "Ga 2.009 6.017 4.970", "Ga 6.017 2.009 4.970", "As 4.022 2.012 6.407", "As 0.015 6.020 6.407", "As 4.003 6.014 6.407", "As -0.004 2.007 6.407", "Ga 0.005 0.006 7.824", "Ga 4.012 4.014 7.824", "Ga 4.012 0.006 7.819", "Ga 0.005 4.014 7.819", "As 2.010 0.009 9.237", "As 6.017 4.017 9.236", "As 6.015 0.003 9.236", "As 2.007 4.011 9.237", "Ga 2.008 2.010 10.654", "Ga 6.015 6.017 10.654", "Ga 2.008 6.017 10.650", "Ga 6.015 2.010 10.647", "As 4.013 2.010 12.065", "As 0.005 6.018 12.068", "As 4.011 6.017 12.068", "As 0.002 2.010 12.065", "Ga 0.003 0.008 13.481", "Ga 4.012 4.013 13.481", "Ga 4.012 0.008 13.481", "Ga 0.003 4.013 13.481", "As 2.007 0.009 14.895", "As 6.014 4.013 14.898", "As 6.015 0.007 14.898", "As 2.007 4.011 14.895", "Ga 2.007 2.010 16.313", "Ga 6.014 6.018 16.312", "Ga 2.007 6.018 16.304", "Ga 6.014 2.010 16.315", "As 4.009 2.009 17.731", "As 0.007 6.017 17.722", "As 4.007 6.018 17.722", "As 0.004 2.011 17.731", "Ga 0.005 0.002 19.140", "Ga 4.008 4.018 19.139", "Ga 4.007 0.002 19.144", "Ga 0.006 4.018 19.144", "As 2.004 0.004 20.564", "As 6.013 4.019 20.551", "As 6.016 -0.001 20.551", "As 2.010 4.014 20.564", "Ga 2.007 2.009 21.980", "Ga 6.015 6.016 21.975", "Ga 2.007 6.016 21.984", "Ga 6.014 2.009 21.954", "As 4.020 2.000 23.383", "As 0.000 6.006 23.402", "As 4.014 6.024 23.401", "As -0.005 2.016 23.383", "Ga -0.002 0.012 24.787", "Ga 4.018 4.003 24.787", "Ga 4.027 0.013 24.826", "Ga -0.011 4.002 24.826", "As 1.992 0.039 26.206", "As 5.988 3.996 26.243", "As 6.042 0.017 26.242", "As 2.024 3.974 26.206", "Ga 2.010 2.007 27.661", "Ga 6.017 6.014 27.632", "Ge 2.009 6.013 27.706", "Ga 6.016 2.006 27.693", "As 3.994 1.902 29.085", "As -0.085 5.893 29.124", "As 4.104 6.132 29.123", "As 0.025 2.108 29.084", "In 0.001 0.005 30.598", "In 4.022 4.005 30.598", "Ga 4.039 0.018 30.667", "Ga -0.017 3.991 30.667", "P 2.089 -0.110 32.031", "P 6.081 3.880 32.064", "P 5.957 0.128 32.063", "P 1.934 4.118 32.030", "In 2.012 2.004 33.436", "In 6.020 6.012 33.434", "Ga 2.012 6.011 33.481", "Ga 6.019 2.004 33.525", "P 4.079 1.912 34.897", "P 0.085 5.924 34.879", "P 3.940 6.098 34.879", "P -0.055 2.096 34.896", "In 0.013 -0.002 36.303", "In 4.013 4.010 36.303", "Ga 4.009 -0.005 36.310", "Ga 0.016 4.012 36.310", "P 2.096 -0.093 37.730", "P 6.106 3.921 37.719", "P 5.935 0.088 37.719", "P 1.930 4.102 37.730", "In 2.013 2.004 39.138", "In 6.020 6.012 39.138", "Ga 2.013 6.012 39.153", "Ga 6.020 2.004 39.140", "P 4.102 1.919 40.558", "P 0.091 5.926 40.563", "P 3.934 6.099 40.563", "P -0.076 2.091 40.558", "In 0.008 0.002 41.979", "In 4.017 4.008 41.978", "Ga 4.018 0.003 41.979", "Ga 0.008 4.008 41.979", "P 2.099 -0.084 43.396", "P 6.106 3.922 43.398", "P 5.934 0.089 43.398", "P 1.927 4.095 43.396", "In 2.012 2.006 44.815", "In 6.020 6.013 44.814", "Ga 2.013 6.013 44.814", "Ga 6.020 2.006 44.817", "P 4.102 1.921 46.234", "P 0.095 5.929 46.232", "P 3.930 6.098 46.233", "P -0.077 2.091 46.234", "In 0.009 0.002 47.653", "In 4.015 4.010 47.653", "Ga 4.016 0.002 47.649", "Ga 0.009 4.010 47.649", "P 2.100 -0.082 49.069", "P 6.108 3.926 49.069", "P 5.931 0.087 49.069", "P 1.924 4.095 49.069", "In 2.012 2.007 50.489", "In 6.019 6.014 50.489", "Ga 2.012 6.014 50.485", "Ga 6.019 2.007 50.484", "P 4.104 1.932 51.905", "P 0.096 5.939 51.905", "P 3.927 6.090 51.905", "P -0.081 2.082 51.905", "In 0.007 0.003 53.346", "In 4.015 4.011 53.346", "Ga 4.015 0.004 53.301", "Ga 0.008 4.011 53.301", "P 2.121 -0.069 54.742", "P 6.128 3.938 54.742", "P 5.908 0.077 54.742", "P 1.901 4.085 54.742", "In 2.010 2.008 56.185", "In 6.018 6.015 56.185", "Ga 2.010 6.015 56.130", "Ga 6.018 2.008 56.130"]}, "run_times": ["r²SCAN relaxation in our DFT code, 23 runs (160 atoms): 186 to 945 s each on 16 vCPUs (AMD EPYC, Intel Xeon).", "search of the dopant's sites with the learned potential PET-MAD (160 atoms): 155 s on 16 vCPUs (Intel Xeon).", "r²SCAN single point in our DFT code, 12 runs (2 to 160 atoms): 6 to 106 s each on 16 vCPUs (AMD EPYC).", "r²SCAN single point in our DFT code, 17 runs (160 atoms): 197 to 567 s each on 32 vCPUs (AMD EPYC).", "HSE06 single point in our DFT code, 10 runs (160 atoms): 130 to 189 s each on 32 vCPUs (AMD EPYC).", "HSE06 single point in our DFT code, 2 runs (2 atoms): 9 to 13 s each on 16 vCPUs (AMD EPYC).", "r²SCAN relaxation in our DFT code, 4 runs (320 atoms): 185 to 467 s each on 32 vCPUs (AMD EPYC).", "r²SCAN single point in our DFT code, 4 runs (320 atoms): 650 to 1,634 s each on 60 vCPUs (Intel Xeon).", "r²SCAN band edges of a bulk crystal in our DFT code, 4 runs (2 to 8 atoms): 2 to 15 s each on 16 vCPUs (AMD EPYC).", "HSE06 band edges of a bulk crystal in our DFT code, 2 runs (2 to 8 atoms): 8 to 30 s each on 16 vCPUs (AMD EPYC)."]}